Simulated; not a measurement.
{"formula": "CaTaAsO6", "space_group": "P-31c", "property": "dielectric response", "method": {"name": "r²SCAN perturbation theory, at 0 K", "program": "dft", "known_error": "In our tests against measurements, in r²SCAN, electronic permittivities under 5, in transition metals' compounds, were typically 10% off (4 crystals), and static ones under 20 were 4% off (85, mostly measured at room temperature)."}, "notes": ["The indices and the reflectance, at normal incidence, hold well below the gap and above the vibrations, and the polarisability is by Clausius and Mossotti's relation. A single permittivity is a mean over directions, and the single index and the reflectance follow from the mean electronic permittivity. The principal indices are listed lowest first, and the birefringence is their spread.", "Tensors have x along a and y in the plane of a and b, and a Born tensor is that of the atom at its site's listed position, with a row for each direction of the field.", "The listed frequencies are harmonic, at Γ and transverse, with each degenerate set given once. Stability away from Γ wasn't calculated.", "The values leave out spin–orbit coupling.", "The remaining notes are on the crystal's structure and ground state.", "In a wide-gap oxide of Ti, V, Nb, Ta, Mo or W, the gap in r²SCAN is typically 0 to 15% below the measured edge of absorption, by our tests."], "caution": "Some of these results are doubtful; see the notes after them.", "structure": {"cell": {"a": 5.094, "c": 9.964}, "sites": [["Ca", "2b", 0, 0, 0], ["Ta", "2c", "1/3", "2/3", 0.25], ["As", "2d", "2/3", "1/3", 0.25], ["O", "12i", 0.0217, 0.3859, 0.6452]], "relaxed_in": "r²SCAN", "starting_structure": "a calculated one from the Alexandria database"}, "values": {"static_permittivity": 14.5, "electronic_permittivity": 3.76, "ionic_permittivity": 10.7, "refractive_index": 1.94, "principal_refractive_indices": [1.738, 2.033, 2.033], "birefringence": 0.295, "reflectance_below_the_gap": 0.102, "electronic_polarisability_Å3_per_formula_unit": 12.8, "static_permittivity_tensor": [[16.1, 0, 0], [0, 16.1, 0], [0, 0, 11.3]], "electronic_permittivity_tensor": [[4.13, 0, 0], [0, 4.13, 0], [0, 0, 3.02]], "born_charges_e": [{"site": "Ca", "mean": 2.66, "tensor": [[2.45, 0.12, 0], [-0.12, 2.45, 0], [0, 0, 3.09]]}, {"site": "Ta", "mean": 5.68, "tensor": [[6.69, 0, 0], [0, 6.69, 0], [0, 0, 3.66]]}, {"site": "As", "mean": 4.47, "tensor": [[5.43, 0, 0], [0, 5.43, 0], [0, 0, 2.56]]}, {"site": "O", "mean": -2.14, "tensor": [[-3.07, -0.61, 0.45], [-0.46, -1.78, -0.27], [0.44, -0.35, -1.55]]}], "infrared_active_frequencies_cm-1": [81, 168, 188, 197, 217, 273, 288, 364, 480, 490, 549, 579, 611, 661], "permittivity_that_each_adds": [1.27, 0.14, 0.97, 0.86, 0.5, 2.81, 0.16, 1.22, 2.01, 0.23, 0.28, 0.04, 0.18, 0.01], "other_optical_frequencies_cm-1": [67, 77, 124, 239, 275, 279, 287, 334, 353, 370, 487, 504, 570, 581, 667, 673, 677, 711, 762, 765], "highest_polar_longitudinal_frequency_cm-1": 736}, "ground_state": {"method": "r²SCAN", "program": "dft", "energy_above_hull_meV_per_atom": 76, "magnetic_order": "none"}, "notes_on_the_results": {"notes": ["The k-mesh may be coarse for the vibrations. It wasn't refined further, since a small error in their forces would change the static permittivity by under 4%.", "Of the 10.7 that the ions add to the mean permittivity, 2.81 comes from the vibration at 273 cm⁻¹ (kinetic energy 59% O and 29% Ta), 2.01 from that at 480 cm⁻¹ (91% O) and 1.27 from that at 81 cm⁻¹ (42% As, 41% Ta and 17% O). The polar vibrations' mean frequency, weighted by what each adds and taken over inverse squares, is 183 cm⁻¹.", "The lowest optical vibration's kinetic energy is 55% Ta, 25% O and 21% As, and the highest one's 100% O.", "The structure's symmetry forbids piezoelectricity."]}, "run_times": {"this_property": ["r²SCAN DFPT Γ-point phonons, permittivity and Born charges with their ground state (18 atoms, 48 k-points, further k-points of its own for the field's response): 47 s on 16 vCPUs (Intel Xeon)."]}}